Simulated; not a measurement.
{"formula": "ZnBeSi2N4", "space_group": "I-4", "property": "lattice thermal conductivity", "of": {"temperature_K": 300}, "method": {"name": "the phonons' Boltzmann equation with three-phonon, four-phonon and isotope scattering, and wave-like tunnelling between branches, on forces from r²SCAN", "program": "The DFT code, phono3py 4.13 and FourPhonon 1.3, with our own scripts for the force constants", "known_error": "In our test of r²SCAN near 300 K on 44 crystals that are bonded in three dimensions, it lay typically 13% above single crystals' measured values and 50% above polycrystals', and one in ten was off by a factor of 2."}, "notes": ["Zn and Be are ordered here on sites with like surroundings, over which a real sample may mix them at random. The conductivity is the ordered model's. Scattering by disorder is left out, so the disordered alloy's may be several times lower, above all where it mixes unlike masses.", "The conductivity is a mean over directions, for the perfect lattice as it is at 0 K, whether or not that survives to this temperature.", "The force constants were fitted to the forces in 178 randomly displaced supercells, with Born charges found by perturbation theory with r²SCAN.", "The strongest bonds set the cubic forces' share, which says little of a loosely held atom.", "The carriers' medians are weighted by the heat that each mode carries, and that of the free path needn't be the product of the other two. These medians follow whichever modes still carry the heat, so more scattering can raise them.", "Branches are counted from the lowest at each wavevector.", "The phonons' mesh has 1,210 wavevectors, and a listed mode's share of the heat is that of all its equivalent wavevectors together. The modes nearest Γ also stand for the longer waves that the mesh misses, so their shares, and those of the lowest frequencies, depend on the mesh.", "The grains' walls are taken to scatter every phonon. The values by axis within one grain have the bulk crystal's tunnelling.", "An element's sites are numbered in the order in which the structure lists them.", "Wavevectors q are in the reciprocal axes of the conventional cell.", "The remaining notes are on the crystal's structure and ground state.", "The gap in r²SCAN is typically 20 to 30% too narrow, by our tests."], "values": {"conductivity_W_per_m_K": 53, "conductivity_by_axis_W_per_m_K": {"a": 49, "b": 49, "c": 61}, "isotopically_pure_conductivity_W_per_m_K": 58, "conductivity_in_100_nm_grains_W_per_m_K": 19, "conductivity_by_axis_within_one_100_nm_grain_W_per_m_K": {"a": 19, "b": 19, "c": 20}, "frequency_below_which_heat_is_carried_in_100_nm_grains_cm-1": {"50%": 157, "90%": 438}, "percent_of_heat_by_the_lowest_three_branches_in_100_nm_grains": 61, "lattice_thermal_diffusivity_mm2_per_s": 21, "isochoric_heat_capacity_MJ_per_m3_K": 2.57, "heat_carriers": {"median_free_path_nm": 230, "median_speed_km_per_s": 5.0, "median_lifetime_ps": 40, "percent_of_heat_capacity_that_carries_half_the_heat": 0.68}, "frequency_below_which_heat_is_carried_cm-1": {"50%": 100, "90%": 319}, "percent_of_heat_by_frequency_cm-1": {"0 to 50": 6, "50 to 100": 43, "100 to 150": 27, "150 to 200": 8, "200 to 250": 0, "250 to 300": 4, "300 to 350": 3, "350 to 400": 2, "400 to 450": 3, "over 450": 3}, "percent_of_heat_by_branch": {"1": 41, "2": 22, "3": 21, "4": 2, "5": 2, "6": 4, "7 to 24": 8}, "modes_that_carry_the_most_heat": [{"branch": 1, "at": "q = (1/11, 0, 1/5)", "equivalent_wavevectors": 8, "frequency_cm-1": 51, "speed_km_per_s": 4.8, "lifetime_ps": 360, "percent_of_heat": 9.2}, {"branch": 3, "at": "q = (1/11, 0, 0)", "equivalent_wavevectors": 4, "frequency_cm-1": 65, "speed_km_per_s": 8.9, "lifetime_ps": 110, "percent_of_heat": 5.4}, {"branch": 1, "at": "q = (1/11, 1/11, 0)", "equivalent_wavevectors": 4, "frequency_cm-1": 47, "speed_km_per_s": 4.7, "lifetime_ps": 380, "percent_of_heat": 4.4}, {"branch": 3, "at": "q = (0, 0, 1/5)", "equivalent_wavevectors": 2, "frequency_cm-1": 74, "speed_km_per_s": 8.9, "lifetime_ps": 150, "percent_of_heat": 4.2}, {"branch": 3, "at": "q = (1/11, 0, 1/5)", "equivalent_wavevectors": 8, "frequency_cm-1": 110, "speed_km_per_s": 9.2, "lifetime_ps": 40, "percent_of_heat": 3.7}, {"branch": 2, "at": "q = (1/11, 1/11, 1/5)", "equivalent_wavevectors": 8, "frequency_cm-1": 72, "speed_km_per_s": 5.6, "lifetime_ps": 81, "percent_of_heat": 2.5}, {"branch": 2, "at": "q = (1/11, 0, 0)", "equivalent_wavevectors": 4, "frequency_cm-1": 50, "speed_km_per_s": 6.8, "lifetime_ps": 75, "percent_of_heat": 2.1}, {"branch": 3, "at": "q = (1/11, 1/11, 0)", "equivalent_wavevectors": 4, "frequency_cm-1": 99, "speed_km_per_s": 9.2, "lifetime_ps": 45, "percent_of_heat": 2.0}], "heat_capacity_weighted_anharmonic_linewidth_percent_of_frequency": 0.35, "cubic_forces_at_classical_thermal_displacements_percent_of_harmonic": 11, "four_phonon_percent_of_heat_carrying_phonons_scattering": 2, "tunnelling_percent_of_conductivity": 0}, "structure": {"cell": {"a": 4.24, "c": 8.256}, "sites": [["Zn", "2a", 0, 0, 0], ["Be", "2c", 0, 0.5, 0.25], ["Si", "2b", 0, 0, 0.5], ["Si", "2d", 0, 0.5, 0.75], ["N", "8g", 0.219, 0.2311, 0.6336]], "relaxed_in": "r²SCAN", "starting_structure": "a calculated one from the Open Quantum Materials Database"}, "ground_state": {"method": "r²SCAN", "program": "dft", "energy_above_hull_meV_per_atom": 51, "magnetic_order": "none"}, "notes_on_the_results": {"notes": ["The conductivity would be 2% higher without four-phonon scattering, and unchanged in the relaxation-time approximation.", "Our own correction for the longest sound waves, which phono3py's mesh samples poorly, gives 16% of the conductivity.", "By the fitted force constants, the lowest optical mode at Γ is 242 cm⁻¹, moving the atoms mostly along c, with 61% of its kinetic energy on Zn, 24% on Si (18% on Si1) and 13% on N; and the lowest mode of the waves that double the cell, at q = (1/2, 0, 1/2), is 162 cm⁻¹, moving the atoms mostly along c, with 82% of its kinetic energy on Zn.", "A separate calculation of its harmonic spectrum, by frozen waves, found no imaginary mode at its own wavevectors."]}, "run_times": {"this_property": ["Drawing of randomly displaced supercells: 2 s on 4 vCPUs (Intel Xeon).", "r²SCAN single point, 182 runs: from 6 s (24 atoms, 12 k-points) to 17 s (40 atoms, 16 k-points) on 4 vCPUs (AMD EPYC), summing to 30 min.", "r²SCAN DFPT permittivity and Born charges with their ground state (8 atoms, 128 k-points, further k-points of its own for the field's response): 13 s on 4 vCPUs (AMD EPYC).", "phono3py and FourPhonon, phonon Boltzmann transport with three-phonon scattering and randomly sampled four-phonon processes, after a fit of force constants to given forces (8 atoms, 1,210 three-phonon q-points): 5.6 min on 16 vCPUs (AMD EPYC).", "Together these used 3.5 vCPU-hours."]}}